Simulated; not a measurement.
{"formula": "TaNb3Ir4", "space_group": "Pmma", "property": "orbital make-up of the electronic states", "method": {"name": "r²SCAN, with Löwdin's projections of the states", "program": "our DFT code", "known_error": "In our tests on 61 crystals, our DFT code and VASP agreed within 0.05 eV on a centre and 1 point on a share nine times in ten, but another choice of orbitals often changes a share by 10 to 60% of itself, and typically moves a centre by 0.1 eV, or by 0.3 for an early metal's d and 0.7 for a metal's p."}, "notes": ["Our DFT code projects the states on free atoms' orbitals, made orthogonal by Löwdin's method, and our own script averages over energy, so counts and shares are approximate.", "A shell's centre is the mean energy of the middle 80% of its filled states, over all its element's atoms, and its marks are the means around their 10% and 90% points. Its count includes its share of the bonds, so a formally empty shell has one too.", "Energies are from the Fermi level, and states are counted down to −12 eV, or −17 for Ta 5d and Nb 4d. A shell may have gaps between its marks, so its centre is a mean and needn't be a level. Weight in a distant band can pull a mark far out, and the centre too.", "Densities of states are of both spins, and are converged to about 5%, except beside narrow peaks and in dips. Those at the Fermi level are averaged over about 0.1 eV, so beside a steep edge they take in its tail.", "The rest of the states lies in shells that aren't named, such as most elements' outer s, or in no orbital, as between the atoms. Most metals' empty p shells aren't projected on, so their neighbours' counts and shares take in part of that weight.", "These states are calculated without spin–orbit coupling, which would split Ir 5d and Ta 5d."], "values": {"filled_shells": {"Ta 5d": {"electrons_per_atom": 3.9, "centre_eV": -2.82, "lower_mark_eV": -5.6, "upper_mark_eV": -0.4}, "Nb 4d": {"electrons_per_atom": 4.2, "centre_eV": -2.76, "lower_mark_eV": -5.6, "upper_mark_eV": -0.4}, "Ir 5d": {"electrons_per_atom": 7.9, "centre_eV": -3.31, "lower_mark_eV": -5.3, "upper_mark_eV": -1.2}}, "states_at_the_fermi_level_per_eV_per_atom": 0.85, "mean_states_per_eV_per_atom_in_ranges_from_the_fermi_level": {"−1.5 to 0 eV": 0.92, "−0.3 to 0 eV": 0.92, "0 to 0.3 eV": 0.82, "0 to 1.5 eV": 0.6}, "shares_at_the_fermi_level_percent": {"Nb 4d": 47, "Ir 5d": 28, "Ta 5d": 15, "the rest": 11}, "states_at_the_fermi_level_per_eV_per_atom_of_its_element": {"Ta 5d": 0.99, "Nb 4d": 1.06, "Ir 5d": 0.47}}, "structure": {"cell": {"a": 9.151, "b": 5.709, "c": 4.86}, "sites": [["Ta", "2a", 0, 0, 0], ["Nb", "2b", 0, 0.5, 0], ["Nb", "2e", 0.25, 0, 0.3715], ["Nb", "2f", 0.25, 0.5, 0.372], ["Ir", "4h", 0, 0.2493, 0.5], ["Ir", "4k", 0.25, 0.249, 0.8641]], "relaxed_in": "r²SCAN", "starting_structure": "a calculated one from the Alexandria database"}, "ground_state": {"method": "r²SCAN", "program": "our DFT code", "energy_above_hull_meV_per_atom": 35, "magnetic_order": "none"}, "notes_on_the_results": {"notes": ["Within 1.5 eV of the Fermi level the density of states, per eV and atom and averaged over about 0.1 eV, is highest (1.04) at −0.80 eV. Within 1.5 eV of the Fermi level it is lowest (0.38) at +0.95 eV."]}, "run_times": {"this_property": ["Our DFT code, r²SCAN single point with density of states (16 atoms, 168 k-points, 1,176-point k-mesh for the density of states): 94 s on 16 vCPUs (Intel Xeon)."]}}